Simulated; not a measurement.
{"film": "amorphous In₂O₃", "defect": "one added H", "method": "Plane-wave PAW DFT in VASP 6.6.1, with the potentials In_d, Ga_d_GW, Zn, O and H, at 450 eV, in a periodic amorphous cell of about 72 metal atoms, made self-consistent at the one k-point (¼, ¼, ¼). Each run begins with a rough one in PBEsol, which in a charged cell gives a BRMIX warning, as it starts from neutral atoms. Every run is a single point at a structure that r²SCAN relaxed in our DFT code, in a cell that a learned potential had quenched. A defect's structure is a minimum from a search about one site. It needn't be the lowest there, nor its charge the stable one. The cell has one defect for about 100 O, and a uniform background cancels any charge. Its O are matched to the perfect film's by the least movement, which also names any vacant site, and a distance from the defect is from the nearest of that site and its H. r²SCAN and LAK are meta-GGAs, and HSE06 is a screened hybrid. A shift is a core electron's binding energy, as XPS sees it, less its element's mean in the perfect cell. An initial-state shift has no hole, and is that of the depth of r²SCAN's 1s level, for the metals too. A shift with the hole comes from the cost in total energy of taking an electron from one atom's O 1s, In 3d, Ga 2p or Zn 2p shell and out of the cell, while the valence electrons relax, without spin, and the atoms and the other core electrons are held. That cost less the 1s level's depth is set against its mean over eight O, or two atoms of that metal, drawn at random from the perfect cell, and the difference is added to the initial-state shift. A defect's cell is aligned with the perfect one on the levels of the half of the atoms that lie furthest from the defect. The atoms described are any hydroxyl's O, the nearest metal to any H on metal and, where electrons are trapped, the nearby metal or pair of metals whose spheres gain most s electrons in r²SCAN. Beside an H, those must also match the metals that hold the electrons in our DFT code. If that leaves no O or no metal, the most changed one is added, which is that within 4 Å whose 1s level the defect moves most, up or down. In, Ga and Zn count as bonded to O within 2.65, 2.35 and 2.5 Å, and to H within 2.45, 2.2 and 2.25, and H to O within 1.3.", "film's_making": "The film is modelled by 7 cubic, periodic and stoichiometric cells of 180 atoms, with no surface and no hydrogen of their own. A learned potential cooled each from a melt, at 30 K/ps from 1,900 to 700 K, at no pressure. Most compositions were cooled more slowly, but those like this one then tend to crystallise. 5 more of this film's cells were dropped for beginning to crystallise. r²SCAN relaxed the cells to zero pressure, though a cube keeps a shear stress of about 1 GPa, and aged them: it put a vacancy (neutral, and +2) or a proton at each O, or a hydride beside each metal atom, relaxed, undid that and relaxed again, and kept any form that was over 0.04 eV lower with no O–O or metal–metal bond. A wider search can still find lower ones. A sputtered or ALD film isn't made so, and its structure may differ.", "known_errors": "An initial-state shift can have the wrong sign beside a defect: in our first 450 or so defects, r²SCAN's hole added 0.4 to 1.0 eV at a hydroxyl, and took 0.3 to 1.0 eV from a metal with trapped electrons, 0.2 ± 0.1 from a hydride's metal and 0.1 ± 0.2 from an O beside a vacancy. Beside a charged defect that was alone, with no free carriers, the shifts would be roughly 0.2 eV higher for each positive charge and lower for each negative one, which can be 100% of them, and that isn't added. The few drawn atoms leave the zero of the shifts with a hole unsure by about 0.04 eV, or 8% of a shift of 0.5 eV. In five defects' cells, a cutoff of 600 eV or four k-points moved r²SCAN's shifts by at most 0.01 eV, or 2% of their mean size. Between gases, such shifts were within about 5% of those of PySCF with all electrons, though each metal had only two or three gases. No larger cell was tried, and no second code has repeated a film.", "lab_check": "Against hydroxyls' measured O 1s shifts in eight crystalline hydroxides and oxyhydroxides, r²SCAN's were 14% (0.16 eV) off on average, mostly too small, which passes our bar of 25%. LAK's and HSE06's were 12% off. In amorphous InGaZnO₄, ZnGa₂O₄ and ZnAl₂O₄, seven separations of O 1s from a metal's line, less the same in that metal's own oxide, were 92% (0.23 eV) off in r²SCAN, which misses that bar, though the sources themselves scatter by 0.1 to 0.3 eV. The shifts of metal–metal bonds in GaSe and InSe had the right sign and were 33% too small, but are too few for a test. No shift at a vacancy or a hydride was checked.", "series": "XPS shifts: added H atoms in amorphous In₂O₃", "cell": {"name": "cell 7, site 78", "atoms_with_no_defect": "In72 O108", "side_Å": 13.59, "film's_density_g/cm³": 6.77}, "charge": "+1", "hydrogen_is": "a hydroxyl", "atoms_within_4_Å_of_the_defect_or_described_below,_by_their_numbers_in_this_cell,_xyz_in_Å": "H 180: 0.00 0.00 0.00; O 127: -0.26 -0.77 0.55; O 78: -0.24 1.46 -0.91; In 44: -1.20 0.05 -2.25; In 53: 0.72 -2.51 -0.10; In 68: 1.10 2.28 0.70; O 154: -0.58 1.75 1.89; In 21: -2.16 1.50 0.54; O 74: 0.13 -1.73 -2.07; In 39: -0.54 -0.30 2.75; O 109: 2.72 0.82 0.83; O 177: -2.53 -0.37 1.75; O 120: -3.04 0.65 -1.17; In 52: -2.49 -2.21 0.78; O 179: 2.01 -2.31 1.59; In 3: 0.96 2.55 -2.44; O 158: 1.38 0.22 3.43; O 110: -0.88 -3.59 0.69; O 97: -0.11 1.13 -3.73; O 123: -0.46 -2.26 3.22; In 40: 3.00 -0.68 2.50; O 160: 2.12 3.23 -0.93", "atoms": [{"line": "O 1s of atom 127", "is": "a hydroxyl's O", "neighbours_(and_how_many_O_each_metal_has)": "In at 2.10 Å (5 O), In at 2.27 Å (6 O); H at 0.981 Å", "from_the_defect_Å": 0.98, "in_the_perfect_film": "In at 2.11 Å (5 O), In at 2.15 Å (5 O), In at 2.19 Å (6 O)", "moved_from_there_Å": 0.82, "initial-state_shift_in_r²SCAN_eV": 0.56, "of_which_the_change_from_the_perfect_film_eV": 0.92, "shift_with_the_hole_eV": {"r²SCAN": 1.26, "LAK": 1.42, "HSE06": 1.25}}, {"line": "In 3d of atom 52", "is": "the most changed metal within 4 Å", "neighbours": "O at 2.04, 2.09, 2.12 and 2.12 Å; nearest metal In at 3.10 Å", "from_the_defect_Å": 3.42, "in_the_perfect_film": "O at 2.04, 2.13, 2.15, 2.16 and 2.20 Å; nearest metal In at 3.13 Å", "moved_from_there_Å": 0.08, "initial-state_shift_in_r²SCAN_eV": 0.46, "of_which_the_change_from_the_perfect_film_eV": 0.55, "shift_with_the_hole_eV": {"r²SCAN": 0.41, "LAK": 0.42, "HSE06": 0.41}}], "other_atoms_within_4_Å": {"columns": "the atom (and its neighbours), its distance from the defect in Å, its initial-state shift in r²SCAN, and the change in that from the perfect film, in eV", "rows": ["O 78 (In4) 1.74 0.39 0.42", "In 44 (5 O, was 6 O) 2.55 0.49 0.36", "In 53 (5 O) 2.61 0.25 0.17", "In 68 (6 O) 2.63 0.09 0.11", "O 154 (In4) 2.64 0.40 -0.04", "In 21 (6 O) 2.68 0.34 0.15", "O 74 (In4) 2.70 0.61 0.32", "In 39 (6 O, was 5 O) 2.82 -0.46 -0.23", "O 109 (In4) 2.96 0.05 -0.02", "O 177 (In4) 3.10 0.27 0.29", "O 120 (In4) 3.32 0.44 0.33", "O 179 (In4) 3.45 -0.13 -0.05", "In 3 (5 O) 3.66 -0.11 0.17", "O 158 (In3) 3.70 -0.48 -0.07", "O 110 (In4) 3.76 -0.05 0.32", "O 97 (In4) 3.90 0.32 0.15", "O 123 (In3) 3.96 -0.86 -0.14", "In 40 (6 O) 3.96 -0.55 0.01", "O 160 (In3) 3.97 -0.17 0.11"]}, "initial-state_shifts_in_r²SCAN_of_the_cell's_107_O_other_than_a_hydroxyl's": {"mean_change_from_the_perfect_film_of_the_12_within_4_Å_eV": 0.13, "greatest_eV": {"here": 0.85, "at_the_same_sites_in_the_perfect_film": 0.82}, "number_over_+0.8_eV": {"here": 1, "at_the_same_sites_in_the_perfect_film": 1}}, "rough_addition_to_the_shifts_beside_the_defect_if_it_were_alone,_with_no_background_or_free_carriers,_as_a_point_charge_in_the_film's_calculated_static_permittivity_eV": 0.15, "mean_seconds_for_one_hole_on_16_vCPUs,_with_the_last_two_starting_from_r²SCAN's_orbitals": {"the start in PBEsol": 310, "r²SCAN": 466, "LAK": 619, "HSE06": 2930}, "run_times": ["r²SCAN ground state, with core levels and field gradients, in VASP, 2 runs (180 to 181 atoms): 506 to 652 s each on 16 vCPUs (AMD EPYC, Intel Xeon).", "single points with a core hole in r²SCAN, then LAK, then HSE06, in VASP, 2 runs (181 atoms): 4,206 to 4,447 s each on 16 vCPUs (AMD EPYC).", "LAK ground state, with core levels and field gradients, in VASP (181 atoms): 1,162 s on 16 vCPUs (AMD EPYC).", "HSE06 ground state, with core levels and field gradients, in VASP (181 atoms): 2,309 s on 16 vCPUs (AMD EPYC)."]}